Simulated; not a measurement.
{"formula": "CsFe2P5O16", "space_group": "Pc", "property": "relaxed structure and formation energy", "method": {"name": "r²SCAN+U (U = 2.5 eV on Fe)", "program": "dft", "known_error": "On oxides and halides with a U in our tests, it missed measured formation enthalpies by 0.03 eV per atom and volumes by 1% on average. Its competing phases and elements may have used any of our builds. Put on one zero, their energies agreed within 0.13 meV per atom in nine of ten, but about one magnetic run in fifty ended in another state."}, "notes": ["A learned potential took the relaxation's first steps, and DFT finished it. No distortion of lower symmetry was looked for, except any that an order of spins or orbitals brings, so the crystal may be unstable against one.", "The hull is built from a list of measured and predicted phases of these elements, in the same method. Most of those were relaxed by a learned potential and then loosely by DFT, which in a few left the potential's cell as it was.", "The energies of the metals with a U, and of O₂, F₂ and Cl₂, each have a shift that is fitted to measured formation enthalpies.", "A label such as Fe1 counts that element's sites, in the structure's order.", "The formation energy is relative to bcc Cs, Fe's fitted energy, black P (measured enthalpies usually start from red P or else from white P, which lies higher) and O₂'s fitted energy.", "Our list of phases has no other structure of this formula, so none was compared.", "In our tests on oxides, the gap in r²SCAN with a U missed measured ones by 0.5 eV on average, and was about as often too wide as too narrow.", "r²SCAN+U can choose the wrong magnetic order, or give one to a crystal that really has none."], "structure": {"cell": {"a": 7.554, "b": 9.416, "c": 10.333, "beta": 112.08}, "sites": [["Cs", "2a", -0.0084, 0.1975, -0.0045], ["Fe", "2a", 0.0561, 0.3694, 0.5995], ["Fe", "2a", 0.6128, 0.1407, 0.2069], ["P", "2a", 0.3734, 0.14, 0.6115], ["P", "2a", 0.4198, 0.2962, 0.8662], ["P", "2a", 0.4727, 0.4581, 0.2278], ["P", "2a", 0.7065, 0.1268, 0.5404], ["P", "2a", 0.8663, 0.4171, 0.2661], ["O", "2a", 0.1776, 0.2009, 0.5453], ["O", "2a", 0.2061, 0.3, 0.8038], ["O", "2a", 0.3029, 0.4807, 0.6142], ["O", "2a", 0.3783, 0.0178, 0.1357], ["O", "2a", 0.471, 0.3028, 0.2586], ["O", "2a", 0.4929, 0.2148, 0.7586], ["O", "2a", 0.4933, 0.1815, 0.5218], ["O", "2a", 0.5056, 0.4524, 0.8684], ["O", "2a", 0.5157, 0.2331, 0.0063], ["O", "2a", 0.6584, 0.4939, 0.1971], ["O", "2a", 0.6886, 0.0679, 0.3994], ["O", "2a", 0.7564, 0.0116, 0.6515], ["O", "2a", 0.8375, 0.2581, 0.2488], ["O", "2a", 0.8334, 0.2555, 0.5871], ["O", "2a", 0.9446, 0.4632, 0.4172], ["O", "2a", 0.9776, 0.4682, 0.1813]], "relaxed_in": "r²SCAN+U (U = 2.5 eV on Fe)", "before_relaxation": {"source": "a calculated one from the Materials Project", "space_group": "Pc", "cell": {"a": 7.645, "b": 9.546, "c": 10.467, "beta": 111.61}, "sites": [["Cs", "2a", 0, 0.1985, 0], ["Fe", "2a", 0.0581, 0.3675, 0.6006], ["Fe", "2a", 0.6122, 0.1424, 0.2058], ["P", "2a", 0.3776, 0.1402, 0.6141], ["P", "2a", 0.4167, 0.2962, 0.865], ["P", "2a", 0.4718, 0.4587, 0.2284], ["P", "2a", 0.7092, 0.1249, 0.5404], ["P", "2a", 0.8647, 0.4178, 0.2661], ["O", "2a", 0.1842, 0.2016, 0.5475], ["O", "2a", 0.2045, 0.2995, 0.8022], ["O", "2a", 0.3029, 0.4817, 0.6158], ["O", "2a", 0.3829, 0.0167, 0.1383], ["O", "2a", 0.4718, 0.3039, 0.2584], ["O", "2a", 0.4933, 0.2149, 0.7599], ["O", "2a", 0.4992, 0.1818, 0.5259], ["O", "2a", 0.5015, 0.4519, 0.8675], ["O", "2a", 0.5101, 0.2345, 0.0044], ["O", "2a", 0.659, 0.4961, 0.2009], ["O", "2a", 0.6884, 0.0714, 0.398], ["O", "2a", 0.7555, 0.0068, 0.6469], ["O", "2a", 0.8331, 0.2605, 0.2433], ["O", "2a", 0.8389, 0.2502, 0.589], ["O", "2a", 0.946, 0.4576, 0.4175], ["O", "2a", 0.9732, 0.4727, 0.1813]]}}, "values": {"formation_energy_eV_per_atom": -2.359, "energy_above_hull_meV_per_atom": 0, "band_gap_eV": 2.99, "gap_is_direct": true, "least_direct_gap_eV": 2.99, "density_g_per_cm3": 3.2, "volume_Å3_per_atom": 14.19, "magnetic_order": "antiferromagnetic", "kind_of_order_is_decided_in_this_method": true, "net_moment_μB_per_formula_unit": 0.0, "dimensions_of_bonding": 3, "is_polar": true, "nearest_neighbours_Å": {"P–O": 1.48, "Fe–O": 1.93, "Cs–O": 3.14}, "neighbours": {"Cs": "12 O at 3.14 to 3.76 Å [3 more O at 3.93 to 3.97 Å]", "Fe1 and Fe2": "6 O at 1.93 to 2.11 Å [FeO₆ octahedron, angles 84 to 99°]", "P1, P2, P3, P4 and P5": "4 O at 1.48 to 1.63 Å", "O1, O3 and O14": "1 P at 1.49 to 1.51 Å and 1 Fe at 1.96 to 2.09 Å (P–O–Fe 131 to 153°)", "O2, O4, O11, O13, O15 and O16": "1 P at 1.50 to 1.52 Å, 1 Fe at 1.93 to 2.09 Å (P–O–Fe 122 to 147°) and 1 Cs at 3.14 to 3.29 Å", "O5 and O9": "1 P at 1.48 to 1.50 Å, 1 Fe at 2.05 to 2.11 Å (P–O–Fe 129 to 172°) and 1 Cs at 3.65 to 3.75 Å", "O6": "2 P at 1.61 Å (130° apart) and 1 Cs at 3.64 Å", "O7, O8 and O10": "2 P at 1.57 to 1.63 Å (123 to 128° apart)", "O12": "1 P at 1.52 Å, 1 Fe at 2.01 Å (P–O–Fe 136°) and 2 Cs at 3.43 and 3.76 Å"}, "shortest_distances_of_other_pairs_Å": {"Cs–P": 3.86}, "lowest_mixture_of_other_formulas": [{"formula": "FeP3O9", "space_group": "Cc", "share_of_atoms": 0.542, "formation_energy_eV_per_atom": -2.302, "structure_is_from": "the Materials Project"}, {"formula": "CsFeP2O7", "space_group": "P2_1/c", "share_of_atoms": 0.458, "formation_energy_eV_per_atom": -2.403, "structure_is_from": "the Materials Project"}], "energy_above_that_mixture_meV_per_atom": -11}, "notes_on_the_results": {"notes": ["Through its 6 O, each Fe shares corners with 6 P. Through their 4 O, P1 to P3 each share corners with 2 Fe and 2 P (P–O–P 123 to 130°). Through their 4 O, P4 and P5 each share corners with 3 Fe and 1 P (P–O–P 127 to 128°). That count leaves out Cs.", "The relaxed crystal is itself among the listed phases, one from the Materials Project, and the Materials Project or the COD lists a sample in its space group.", "Occupations of the d shells' natural orbitals, out of 1 for each spin, with U = 2.5 eV on Fe: Fe1, majority 1.00, 0.99 × 4 and minority 0.22, 0.20, 0.10, 0.09, 0.08; Fe2, majority 1.00 × 2, 0.99 × 3 and minority 0.23, 0.20, 0.10, 0.08, 0.07.", "The band gap is direct, at Γ. The conduction bands are as low at the zone-boundary point k = (0.5, 0.5, 0), to within 0.01 eV. Here k is in the reciprocal axes of the conventional cell."]}, "run_times": {"relaxation_and_ground_state": ["The learned potential PET-OMat, first guess at the structure, which DFT may not use (48 atoms): 11 s on 4 vCPUs (Intel Xeon).", "r²SCAN+U single point, 25 runs: from 19 s (48 atoms, 20 k-points, spin-polarised, light settings) to 95 s (48 atoms, 60 k-points, spin-polarised) on 16 vCPUs (AMD EPYC), summing to 16 min.", "r²SCAN+U relaxation (48 atoms, 20 k-points, spin-polarised, 7 steps): 64 s on 16 vCPUs (AMD EPYC).", "r²SCAN+U single point with band energies, 2 runs (48 atoms, 60 k-points, spin-polarised): 3.6 min (bands at 76 k-points) and 4.4 min (bands at 94 k-points) on 16 vCPUs (AMD EPYC).", "Together these used 6.6 vCPU-hours."]}}